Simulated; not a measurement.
{"formula": "La4CoN", "space_group": "C2/m", "property": "a calculation that gave no result", "of": {"calculation": "magnetocrystalline anisotropy", "settings": {"functional": "r2SCAN", "self-consistent": false}}, "method": {"name": "magnetocrystalline anisotropy, for the crystal as relaxed in r²SCAN+rVV10", "program": "dft"}, "caution": "The crystal's structure or ground state is in some doubt; see the notes after the results.", "structure": {"cell": {"a": 13.35, "b": 3.971, "c": 6.559, "beta": 104.36}, "sites": [["La", "4i", 0.1094, 0, 0.3851], ["La", "4i", 0.3846, 0, 0.1485], ["Co", "2a", 0, 0, 0], ["N", "2d", 0, 0.5, 0.5]], "relaxed_in": "r²SCAN+rVV10", "starting_structure": "a calculated one from the Alexandria database"}, "ground_state": {"method": "r²SCAN+rVV10", "program": "dft", "energy_above_hull_meV_per_atom": 93, "magnetic_order": "ferromagnetic", "kind_of_order_is_decided_in_this_method": false}, "notes_on_the_results": {"notes": ["The anisotropy is not settled, since the spins' response to spin–orbit coupling could not be solved.", "The remaining notes are on the crystal's structure and ground state.", "The magnetic order is undecided, since no order with opposed spins was tried. DFT often gives a metal weak moments that the real one lacks, so this one's may not be real."]}, "run_times": {"this_calculation": ["r²SCAN single point with force-theorem magnetic anisotropy, stopped by an error (6 atoms, 270 k-points, spin-polarised): 55 s on 16 vCPUs (AMD EPYC)."]}}